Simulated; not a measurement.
{"molecule": "CH2Cl2", "what": "The cross section and rate for the ionisation of dichloromethane by electrons, with its polarisability, in the gas", "formula": "CH2Cl2", "about": "Each species is calculated as one molecule in vacuum, in its lowest form found. Molecules are chosen to fill series, and some have never been made.", "series": ["The ions of MH2Cl2, in the gas", "The ions of CCl2X2, in the gas", "The ions of CH2X2, in the gas", "The ions of CHₙCl2, in the gas", "The ions of CH₄₋ₙClₙ, in the gas", "The ions of CH2Clₙ, in the gas"], "method": {"structure": "The lowest form found of the neutral, a singlet, from starts that the learned potential OrbMol-v2 proposed. It was relaxed in ωB97X-D3(BJ), in PySCF.", "cross_section": "The binary-encounter-Bethe (BEB) model of Kim and Rudd (Phys. Rev. A 50, 3954), a formula with no fitted constant, on the binding and kinetic energies of Hartree–Fock orbitals from PySCF 2.15.1. Those are in def2-TZVP. The level with the largest share (96%) of the orbital that ωB97X-D3(BJ)'s ion lacks is moved to ωB97M-V's vertical ionisation energy, as is any that lies above that, and the others keep Hartree–Fock's energies, which are often too deep. The rates depend strongly on those levels, so they're rougher than the peak. It's the total over all the ions that a collision gives, but leaves out excitation followed by autoionisation. Orbitals of like energies are listed together. Atoms beyond Ne have that basis uncontracted, and SBKJC core potentials, after Huo and Kim (Chem. Phys. Lett. 319, 576). Ionisation from those cores is left out.", "on_G₀W₀'s_levels": "The same sum, on ωB97X-D3(BJ)'s orbitals in that basis, with their binding energies from PySCF's G₀W₀ (density-fitted, by analytic continuation), and with no level moved. Each estimates a band of the photoelectron spectrum, without spin–orbit coupling, though beyond about 20 eV a real band often breaks up into satellites. Levels that DFT puts deeper than 40 eV only keep DFT's energies, and are marked so. A level's make-up is Löwdin's, in the free atoms' orbitals.", "dipole_and_polarisability": "ωB97M-V without its VV10 term, in PySCF, with all electrons in x2c-TZVPPall and diffuse functions. The polarisability is the electronic part alone, from the dipole in small static fields."}, "checks_against_measurements": ["On 13 measured peak cross sections of main-group molecules (etchants, CO2 and halides of Si, Ga, Ge and Sn), BEB on Hartree–Fock's levels is off by a mean of 1.54 Å² (20.6%), and it misses the limits that were set beforehand (20% in values, 50% in their differences, and 85% of those with the right sign). Its mean signed error is -9.8%, and its largest is 3.71 Å². Its differences between related molecules are 38% off, and 10 of the 11 that are clearly not zero have the right sign. On those 13, BEB on G₀W₀'s levels is off by 22.7%, and misses the limits too. On 7 more (alcohols, oxides of nitrogen and C2H2), which are too few to judge, the two are off by 12.5% and 20.6%, or 16.1% and 19.5% with a rough value for SiMe4.", "The rates, and the cross sections away from the peak, aren't checked.", "On 240 measured photoelectron bands up to 20 eV, of 50 small closed-shell molecules with no metal (matched in order), G₀W₀ is off by a mean of 0.24 eV (1.6%) and at most 1.0 eV, which passes the limit of 3% that was set beforehand. On 58 measured first bands of closed shells, many with heavy atoms, G₀W₀ is off by a mean of 0.15 eV (1.3%) and at most 0.5 eV, which passes the limit of 3% that was set beforehand. Radicals' aren't checked.", "On 16 measured polarisabilities (of hydrides, halides, three metallocenes and OsO4), ωB97M-V is off by a mean of 0.31 Å³ (3.6%), which passes the limit of 6% that was set beforehand, as do its trends. Its mean signed error is -2.2%, and its largest is 0.93 Å³. Its differences between related molecules are 11% off, and 23 of the 23 that are clearly not zero have the right sign."], "vertical_ionisation_energy_eV": {"ωB97M-V": 11.34, "PBE0-D3(BJ)": 11.07, "r²SCAN-D4": 10.84, "B2GP-PLYP-D3(BJ)": 11.3, "CCSD(T)": 11.51}, "Hartree–Fock_orbitals_[binding_eV,kinetic_eV,electrons]": [[12.1, 26.1, 4, "moved to the ionisation energy"], [12.8, 24.5, 4], [16.0, 26.9, 2], [16.8, 25.3, 2], [18.4, 25.5, 2], [24.3, 30.0, 2], [29.8, 16.0, 2], [32.5, 20.2, 2], [309.2, 436.2, 2]], "BEB_cross_section_Å²": {"12 eV": 0.142, "15 eV": 1.17, "20 eV": 3.17, "30 eV": 6.06, "50 eV": 8.44, "70 eV": 8.9, "100 eV": 8.58, "200 eV": 6.68, "500 eV": 3.85, "1000 eV": 2.31}, "its_peak": {"eV": 72, "Å²": 8.9}, "BEB_rate_coefficient_for_Maxwellian_electrons_m³_per_s": {"kT = 2 eV": {"value": 1.5e-16, "with_the_methods'_highest_and_lowest_ionisation_energies": [1.4e-16, 1.9e-16]}, "kT = 3 eV": {"value": 1.5e-15, "with_the_methods'_highest_and_lowest_ionisation_energies": [1.4e-15, 1.8e-15]}, "kT = 5 eV": {"value": 1.1e-14, "with_the_methods'_highest_and_lowest_ionisation_energies": [1.1e-14, 1.2e-14]}, "kT = 10 eV": {"value": 6e-14, "with_the_methods'_highest_and_lowest_ionisation_energies": [5.9e-14, 6.4e-14]}}, "on_G₀W₀'s_levels": {"G₀W₀_levels_[binding_eV,kinetic_eV,electrons,make-up]": [[11.6, 26.3, 4, "92% Cl 3p"], [12.3, 24.7, 4, "96% Cl 3p"], [15.4, 27.5, 2, "64% Cl 3p, 25% C 2p"], [16.0, 25.8, 2, "47% Cl 3p, 34% C 2p"], [17.1, 25.6, 2, "57% C 2p, 26% H 1s"], [21.8, 30.6, 2, "32% Cl 3s, 26% C 2s"], [25.3, 16.3, 2, "81% Cl 3s"], [28.2, 20.8, 2, "54% Cl 3s, 27% C 2s"], [282.9, 435.7, 2, "100% C 1s", "DFT's"]], "BEB_cross_section_Å²": {"12 eV": 0.0766, "15 eV": 1.21, "20 eV": 3.4, "30 eV": 6.53, "50 eV": 9.06, "70 eV": 9.5, "100 eV": 9.13, "200 eV": 7.07, "500 eV": 4.06, "1000 eV": 2.43}, "its_peak": {"eV": 70, "Å²": 9.5}, "BEB_rate_coefficient_for_Maxwellian_electrons_m³_per_s": {"kT = 2 eV": 1.6e-16, "kT = 3 eV": 1.6e-15, "kT = 5 eV": 1.2e-14, "kT = 10 eV": 6.4e-14}, "agreement": "Its first level, at 11.59 eV, is 2% above ωB97M-V's vertical ionisation energy without its spin–orbit shift. Its peak is 7% above that on Hartree–Fock's levels, and its rate at kT = 3 eV is 5% above theirs."}, "in_ωB97M-V": {"dipole_moment_D": 1.62, "mean_polarisability_Å³": 6.47}, "atoms_in_ωB97X-D3(BJ)_Å": "C 0.000 0.000 0.000; H -0.513 -0.953 -0.083; H -0.693 0.832 -0.079; Cl 0.775 0.075 1.582; Cl 1.161 0.119 -1.322", "run_times": ["ωB97X-D3(BJ) relaxations of a neutral species, with its vibrations, and its single points in four functionals and with spin–orbit coupling, and its ions at that structure, its Hartree–Fock orbitals and its dipole in small fields, in PySCF (5 atoms): 88 s on 4 vCPUs (AMD EPYC).", "ωB97X-D3(BJ) single points of a neutral and its cation, with the neutral's Hartree–Fock orbitals and G0W0 levels, in PySCF (5 atoms): 17 s on 4 vCPUs (AMD EPYC)."]}